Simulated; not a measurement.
{"material": "amorphous Si₀.₉La₀.₁O₁.₁₉N₀.₅₁ on 4H-SiC", "family": "amorphous insulators on GaN and silicon carbide", "design": {"channel": "4H-SiC", "host": "Si", "guest": "La", "share": 0.1, "nitrogen": 0.3}, "what": "one periodic stack of amorphous Si₀.₉La₀.₁O₁.₁₉N₀.₅₁ and 4H-SiC(0001), with two interfaces", "formula": "La4C120H24N24O56Si157", "method": "Quenched from the melt with the learned potential PET-MAD, and partly relaxed in r²SCAN with the channel's inner planes held. The barriers use this stack's line-up, HSE06 edges for the channel, and dielectric-dependent PBE0 edges for the vibrating glass. The channel is two mirrored halves, whose backs are capped with hydrogen and face each other across a gap.", "check_against_measurements": {"summary": "Barriers for holes were compared with 18 photoemission values from three groups, mostly of simple oxides on GaN. A change of insulator within one group's values was 0.63 eV off, against 1.03 eV for predicting no change, but among the metal oxides alone it was hardly better than predicting no change. Barriers for electrons failed the same check (1.6 eV off, no better than no change), and oxynitrides, the interface's own dipole and the other properties are unchecked.", "properties": {"barrier for holes": {"bar": "missed, with an error in a change of 0.63 eV, where 0.5 was allowed and predicting no change gives 1.03", "least_change_taken_as_resolved": "0.65 eV"}}, "failed": {"barrier for electrons": "an error in a change of 1.63 eV, against a bar of 0.50 and 1.60 for predicting no change"}}, "known_limit": "Against 12 measured cases on GaN and SiC, ten of this method's conduction edges were within about 0.8 eV, as often high as low. MgO's was about 3 eV too low, and that of an oxide of Al and Ti 1.5 eV too high. So a change in the barrier for electrons between insulators was no better than predicting none.", "caveats": ["By our own rule, a cell is partly crystallised if its cations' strongest Bragg peak is over half a perfect crystal's. Glassy ones have 0.15 to 0.4 of it, and some lie between.", "The hybrid's gaps of these glasses can miss those of real films by about 2 eV either way. Silica's is 9.9 eV against a measured 8.9 (Afanas'ev and Stesmans, 2000), and MgO's barriers on GaN are 2.3 eV for holes and 0.1 for electrons, against a measured 1.2 and 2.8 (Supardan and colleagues, 2019)."], "against_photoemission": "This very pair wasn't compared. In the check's SiO₂ on 4H-SiC, the insulator's conduction edge over the channel's valence edge is 0.13 eV above one group's measured value, and the barrier for holes is 0.88 eV above one group's measured value. Nitrogen moves the valence edge, and this design may miss by another amount.", "quench_ps": 13.8, "partly_crystallised": false, "strongest_bragg_peak_of_the_cations": 0.222, "barriers_ev": {"electrons": 2.136, "holes": 1.264}, "r2scan_gap_at_one_k_point_ev": 2.341, "largest_force_left_ev_angstrom": 0.047, "structure_from_learned_potential": {"lattice_angstrom": [[9.228, 5.328, 0.0], [-9.228, 5.328, 0.0], [0.0, 0.0, 45.113]], "sites_fractional": [["Si", 0.0093, 0.5057, 0.608], ["Si", 0.166, 0.8366, 0.6068], ["Si", 0.0025, 0.996, 0.6095], ["Si", 0.17, 0.3366, 0.6071], ["Si", 0.3384, 0.6703, 0.6043], ["Si", 0.3336, 0.1703, 0.6086], ["Si", 0.5066, 0.5052, 0.6066], ["Si", 0.6679, 0.8387, 0.6066], ["Si", 0.4963, 0.0033, 0.6089], ["Si", 0.6719, 0.3454, 0.6109], ["Si", 0.8372, 0.6726, 0.606], ["Si", 0.829, 0.1673, 0.6078], ["C", 0.1712, 0.6715, 0.5933], ["C", 0.333, 0.003, 0.594], ["C", 0.166, 0.1678, 0.5944], ["C", 0.3368, 0.5014, 0.5925], ["C", 0.5025, 0.8403, 0.5927], ["C", 0.5031, 0.3367, 0.5944], ["C", 0.6697, 0.6723, 0.5925], ["C", 0.8363, 0.0034, 0.5947], ["C", 0.6645, 0.172, 0.5953], ["C", 0.8398, 0.5044, 0.5944], ["C", 0.0018, 0.8342, 0.5916], ["C", 0.9997, 0.3339, 0.5945], ["Si", 0.1668, 0.6676, 0.5513], ["Si", 0.3334, 0.0006, 0.5519], ["Si", 0.166, 0.1663, 0.5521], ["Si", 0.3342, 0.4996, 0.5511], ["Si", 0.5006, 0.8351, 0.5512], ["Si", 0.5007, 0.3338, 0.5522], ["Si", 0.6671, 0.6677, 0.5511], ["Si", 0.8345, 0.0005, 0.552], ["Si", 0.6657, 0.1681, 0.5525], ["Si", 0.8344, 0.5003, 0.5521], ["Si", 0.0001, 0.8338, 0.5509], ["Si", 0.9994, 0.333, 0.5519], ["C", 0.1667, 0.5, 0.5378], ["C", 0.3333, 0.8333, 0.5378], ["C", 0.1667, 1.0, 0.5378], ["C", 0.3333, 0.3333, 0.5378], ["C", 0.5, 0.6667, 0.5378], ["C", 0.5, 0.1667, 0.5378], ["C", 0.6667, 0.5, 0.5378], ["C", 0.8333, 0.8333, 0.5378], ["C", 0.6667, 1.0, 0.5378], ["C", 0.8333, 0.3333, 0.5378], ["C", 0.0, 0.6667, 0.5378], ["C", 0.0, 0.1667, 0.5378], ["Si", 0.1667, 0.5, 0.4958], ["Si", 0.3333, 0.8333, 0.4958], ["Si", 0.1667, 1.0, 0.4958], ["Si", 0.3333, 0.3333, 0.4958], ["Si", 0.5, 0.6667, 0.4958], ["Si", 0.5, 0.1667, 0.4958], ["Si", 0.6667, 0.5, 0.4958], ["Si", 0.8333, 0.8333, 0.4958], ["Si", 0.6667, 1.0, 0.4958], ["Si", 0.8333, 0.3333, 0.4958], ["Si", 0.0, 0.6667, 0.4958], ["Si", 0.0, 0.1667, 0.4958], ["C", 0.1667, 0.6667, 0.4818], ["C", 0.3333, 0.0, 0.4818], ["C", 0.1667, 0.1667, 0.4818], ["C", 0.3333, 0.5, 0.4818], ["C", 0.5, 0.8333, 0.4818], ["C", 0.5, 0.3333, 0.4818], ["C", 0.6667, 0.6667, 0.4818], ["C", 0.8333, 0.0, 0.4818], ["C", 0.6667, 0.1667, 0.4818], ["C", 0.8333, 0.5, 0.4818], ["C", 0.0, 0.8333, 0.4818], ["C", 0.0, 0.3333, 0.4818], ["Si", 0.1667, 0.6667, 0.44], ["Si", 0.3333, 0.0, 0.44], ["Si", 0.1667, 0.1667, 0.44], ["Si", 0.3333, 0.5, 0.44], ["Si", 0.5, 0.8333, 0.44], ["Si", 0.5, 0.3333, 0.44], ["Si", 0.6667, 0.6667, 0.44], ["Si", 0.8333, 0.0, 0.44], ["Si", 0.6667, 0.1667, 0.44], ["Si", 0.8333, 0.5, 0.44], ["Si", 0.0, 0.8333, 0.44], ["Si", 0.0, 0.3333, 0.44], ["C", 1.0, 0.5, 0.4262], ["C", 0.1667, 0.8333, 0.4262], ["C", 0.0, 0.0, 0.4262], ["C", 0.1667, 0.3333, 0.4262], ["C", 0.3333, 0.6667, 0.4262], ["C", 0.3333, 0.1667, 0.4262], ["C", 0.5, 0.5, 0.4262], ["C", 0.6667, 0.8333, 0.4262], ["C", 0.5, 1.0, 0.4262], ["C", 0.6667, 0.3333, 0.4262], ["C", 0.8333, 0.6667, 0.4262], ["C", 0.8333, 0.1667, 0.4262], ["Si", 1.0, 0.5, 0.3842], ["Si", 0.1667, 0.8333, 0.3842], ["Si", 0.0, 0.0, 0.3842], ["Si", 0.1667, 0.3333, 0.3842], ["Si", 0.3333, 0.6667, 0.3842], ["Si", 0.3333, 0.1667, 0.3842], ["Si", 0.5, 0.5, 0.3842], ["Si", 0.6667, 0.8333, 0.3842], ["Si", 0.5, 1.0, 0.3842], ["Si", 0.6667, 0.3333, 0.3842], ["Si", 0.8333, 0.6667, 0.3842], ["Si", 0.8333, 0.1667, 0.3842], ["C", 0.1667, 0.6667, 0.3702], ["C", 0.3333, 0.0, 0.3702], ["C", 0.1667, 0.1667, 0.3702], ["C", 0.3333, 0.5, 0.3702], ["C", 0.5, 0.8333, 0.3702], ["C", 0.5, 0.3333, 0.3702], ["C", 0.6667, 0.6667, 0.3702], ["C", 0.8333, 0.0, 0.3702], ["C", 0.6667, 0.1667, 0.3702], ["C", 0.8333, 0.5, 0.3702], ["C", 0.0, 0.8333, 0.3702], ["C", 0.0, 0.3333, 0.3702], ["H", 0.1667, 0.6667, 0.3465], ["H", 0.3333, 0.0, 0.3465], ["H", 0.1667, 0.1667, 0.3465], ["H", 0.3333, 0.5, 0.3465], ["H", 0.5, 0.8333, 0.3465], ["H", 0.5, 0.3333, 0.3465], ["H", 0.6667, 0.6667, 0.3465], ["H", 0.8333, 0.0, 0.3465], ["H", 0.6667, 0.1667, 0.3465], ["H", 0.8333, 0.5, 0.3465], ["H", 0.0, 0.8333, 0.3465], ["H", 0.0, 0.3333, 0.3465], ["Si", 0.9916, 0.4923, 0.0004], ["Si", 0.1648, 0.8325, 0.0018], ["Si", 0.9964, 0.9942, 0.9997], ["Si", 0.1708, 0.3326, 0.0027], ["Si", 0.3209, 0.6583, 0.0019], ["Si", 0.3273, 0.1639, 0.9996], ["Si", 0.4974, 0.4951, 0.0013], ["Si", 0.6506, 0.8223, 0.9964], ["Si", 0.4962, 0.0035, 0.9999], ["Si", 0.6666, 0.3408, 0.9974], ["Si", 0.8379, 0.6691, 0.0008], ["Si", 0.8384, 0.168, 0.9975], ["C", 0.1583, 0.6626, 0.0146], ["C", 0.3312, 0.0007, 0.0143], ["C", 0.162, 0.1618, 0.0141], ["C", 0.335, 0.5002, 0.0158], ["C", 0.4923, 0.8314, 0.0123], ["C", 0.4965, 0.328, 0.0135], ["C", 0.6654, 0.6659, 0.0124], ["C", 0.8252, 0.9936, 0.0104], ["C", 0.6695, 0.1707, 0.0109], ["C", 0.8298, 0.4993, 0.0146], ["C", 0.9994, 0.834, 0.0156], ["C", 0.001, 0.3311, 0.0141], ["Si", 0.1647, 0.6657, 0.0563], ["Si", 0.3332, 0.0006, 0.0561], ["Si", 0.1658, 0.1653, 0.0561], ["Si", 0.3339, 0.5002, 0.0568], ["Si", 0.4992, 0.8333, 0.0553], ["Si", 0.4998, 0.3321, 0.0557], ["Si", 0.6667, 0.6672, 0.0553], ["Si", 0.8312, 0.9984, 0.0546], ["Si", 0.6679, 0.1683, 0.0547], ["Si", 0.8324, 0.4997, 0.056], ["Si", 0.9998, 0.8334, 0.0566], ["Si", 0.9997, 0.3328, 0.0559], ["C", 0.1667, 0.5, 0.0696], ["C", 0.3333, 0.8333, 0.0696], ["C", 0.1667, 1.0, 0.0696], ["C", 0.3333, 0.3333, 0.0696], ["C", 0.5, 0.6667, 0.0696], ["C", 0.5, 0.1667, 0.0696], ["C", 0.6667, 0.5, 0.0696], ["C", 0.8333, 0.8333, 0.0696], ["C", 0.6667, 1.0, 0.0696], ["C", 0.8333, 0.3333, 0.0696], ["C", 0.0, 0.6667, 0.0696], ["C", 0.0, 0.1667, 0.0696], ["Si", 0.1667, 0.5, 0.1116], ["Si", 0.3333, 0.8333, 0.1116], ["Si", 0.1667, 1.0, 0.1116], ["Si", 0.3333, 0.3333, 0.1116], ["Si", 0.5, 0.6667, 0.1116], ["Si", 0.5, 0.1667, 0.1116], ["Si", 0.6667, 0.5, 0.1116], ["Si", 0.8333, 0.8333, 0.1116], ["Si", 0.6667, 1.0, 0.1116], ["Si", 0.8333, 0.3333, 0.1116], ["Si", 0.0, 0.6667, 0.1116], ["Si", 0.0, 0.1667, 0.1116], ["C", 0.1667, 0.6667, 0.1256], ["C", 0.3333, 0.0, 0.1256], ["C", 0.1667, 0.1667, 0.1256], ["C", 0.3333, 0.5, 0.1256], ["C", 0.5, 0.8333, 0.1256], ["C", 0.5, 0.3333, 0.1256], ["C", 0.6667, 0.6667, 0.1256], ["C", 0.8333, 0.0, 0.1256], ["C", 0.6667, 0.1667, 0.1256], ["C", 0.8333, 0.5, 0.1256], ["C", 0.0, 0.8333, 0.1256], ["C", 0.0, 0.3333, 0.1256], ["Si", 0.1667, 0.6667, 0.1674], ["Si", 0.3333, 0.0, 0.1674], ["Si", 0.1667, 0.1667, 0.1674], ["Si", 0.3333, 0.5, 0.1674], ["Si", 0.5, 0.8333, 0.1674], ["Si", 0.5, 0.3333, 0.1674], ["Si", 0.6667, 0.6667, 0.1674], ["Si", 0.8333, 0.0, 0.1674], ["Si", 0.6667, 0.1667, 0.1674], ["Si", 0.8333, 0.5, 0.1674], ["Si", 0.0, 0.8333, 0.1674], ["Si", 0.0, 0.3333, 0.1674], ["C", 1.0, 0.5, 0.1813], ["C", 0.1667, 0.8333, 0.1813], ["C", 0.0, 0.0, 0.1813], ["C", 0.1667, 0.3333, 0.1813], ["C", 0.3333, 0.6667, 0.1813], ["C", 0.3333, 0.1667, 0.1813], ["C", 0.5, 0.5, 0.1813], ["C", 0.6667, 0.8333, 0.1813], ["C", 0.5, 1.0, 0.1813], ["C", 0.6667, 0.3333, 0.1813], ["C", 0.8333, 0.6667, 0.1813], ["C", 0.8333, 0.1667, 0.1813], ["Si", 1.0, 0.5, 0.2232], ["Si", 0.1667, 0.8333, 0.2232], ["Si", 0.0, 0.0, 0.2232], ["Si", 0.1667, 0.3333, 0.2232], ["Si", 0.3333, 0.6667, 0.2232], ["Si", 0.3333, 0.1667, 0.2232], ["Si", 0.5, 0.5, 0.2232], ["Si", 0.6667, 0.8333, 0.2232], ["Si", 0.5, 1.0, 0.2232], ["Si", 0.6667, 0.3333, 0.2232], ["Si", 0.8333, 0.6667, 0.2232], ["Si", 0.8333, 0.1667, 0.2232], ["C", 0.1667, 0.6667, 0.2372], ["C", 0.3333, 0.0, 0.2372], ["C", 0.1667, 0.1667, 0.2372], ["C", 0.3333, 0.5, 0.2372], ["C", 0.5, 0.8333, 0.2372], ["C", 0.5, 0.3333, 0.2372], ["C", 0.6667, 0.6667, 0.2372], ["C", 0.8333, 0.0, 0.2372], ["C", 0.6667, 0.1667, 0.2372], ["C", 0.8333, 0.5, 0.2372], ["C", 0.0, 0.8333, 0.2372], ["C", 0.0, 0.3333, 0.2372], ["H", 0.1667, 0.6667, 0.2609], ["H", 0.3333, 0.0, 0.2609], ["H", 0.1667, 0.1667, 0.2609], ["H", 0.3333, 0.5, 0.2609], ["H", 0.5, 0.8333, 0.2609], ["H", 0.5, 0.3333, 0.2609], ["H", 0.6667, 0.6667, 0.2609], ["H", 0.8333, 0.0, 0.2609], ["H", 0.6667, 0.1667, 0.2609], ["H", 0.8333, 0.5, 0.2609], ["H", 0.0, 0.8333, 0.2609], ["H", 0.0, 0.3333, 0.2609], ["Si", 0.2423, 0.4817, 0.9456], ["Si", 0.827, 0.4784, 0.793], ["N", 0.1357, 0.4845, 0.7469], ["N", 0.4468, 0.6329, 0.6913], ["Si", 0.0194, 0.8375, 0.95], ["Si", 0.636, 0.0145, 0.7316], ["O", 0.7452, 0.0101, 0.9004], ["N", 0.2849, 0.5486, 0.6929], ["O", 0.5662, 0.104, 0.9097], ["Si", 0.5861, 0.6364, 0.7125], ["N", 0.2038, 0.2742, 0.722], ["Si", 0.5614, 0.4267, 0.9401], ["O", 0.2832, 0.2988, 0.866], ["N", 0.8448, 0.2974, 0.9076], ["N", 0.2355, 0.8035, 0.8754], ["O", 0.7253, 0.8008, 0.7057], ["O", 0.0431, 0.8463, 0.9148], ["O", 0.2835, 0.6233, 0.9666], ["Si", 0.9998, 0.8559, 0.6528], ["O", 0.856, 0.6381, 0.8036], ["La", 0.2752, 0.047, 0.8054], ["O", 0.8158, 0.7829, 0.8815], ["O", 0.0044, 0.9727, 0.9634], ["O", 0.9733, 0.457, 0.7929], ["O", 0.6859, 0.8737, 0.8502], ["N", 0.5332, 0.5365, 0.6453], ["O", 0.1586, 0.141, 0.9093], ["O", 0.3387, 0.8775, 0.6984], ["O", 0.4611, 0.1709, 0.7751], ["Si", 0.4455, 0.9836, 0.93], ["O", 0.1824, 0.358, 0.6435], ["O", 0.5714, 0.861, 0.7468], ["O", 0.0475, 0.5127, 0.6438], ["N", 0.6996, 0.3183, 0.8082], ["Si", 0.4475, 0.3488, 0.8753], ["N", 0.9582, 0.4637, 0.9629], ["N", 0.6767, 0.3858, 0.9589], ["O", 0.5212, 0.9032, 0.8105], ["N", 0.6373, 0.0201, 0.6936], ["Si", 0.7148, 0.1404, 0.8936], ["O", 0.5562, 0.5204, 0.8687], ["O", 0.5912, 0.7468, 0.9011], ["Si", 0.9815, 0.0894, 0.8054], ["O", 0.2627, 0.8263, 0.7852], ["N", 0.5425, 0.5821, 0.7465], ["Si", 0.2974, 0.1652, 0.9273], ["O", 0.9588, 0.9238, 0.7975], ["O", 0.0046, 0.8773, 0.6893], ["O", 0.6048, 0.7903, 0.9602], ["O", 0.4197, 0.8251, 0.9244], ["Si", 0.4697, 0.0107, 0.6816], ["Si", 0.7369, 0.0007, 0.6654], ["La", 0.1778, 0.7219, 0.7309], ["O", 0.8532, 0.7272, 0.7512], ["O", 0.4818, 0.9964, 0.6454], ["La", 0.7925, 0.3269, 0.6935], ["O", 0.1985, 0.3427, 0.967], ["O", 0.4946, 0.255, 0.8526], ["O", 0.184, 0.0755, 0.7637], ["O", 0.3862, 0.6645, 0.7807], ["Si", 0.1067, 0.1519, 0.7478], ["N", 0.6854, 0.3853, 0.6483], ["O", 0.488, 0.4793, 0.9653], ["Si", 0.1773, 0.6506, 0.859], ["O", 0.8188, 0.0616, 0.8107], ["N", 0.8438, 0.6917, 0.6446], ["Si", 0.901, 0.453, 0.8864], ["O", 0.1146, 0.1473, 0.8285], ["N", 0.6479, 0.841, 0.6454], ["N", 0.7379, 0.4373, 0.7586], ["O", 0.8679, 0.1815, 0.961], ["O", 0.8893, 0.0303, 0.6788], ["N", 0.6693, 0.5361, 0.6995], ["Si", 0.8318, 0.7632, 0.7863], ["Si", 0.6602, 0.6477, 0.8916], ["O", 0.6706, 0.5685, 0.921], ["Si", 0.0448, 0.3803, 0.7741], ["Si", 0.8951, 0.926, 0.7043], ["Si", 0.6612, 0.2875, 0.845], ["O", 0.32, 0.1669, 0.9628], ["O", 0.3228, 0.1703, 0.6439], ["Si", 0.6737, 0.9048, 0.8163], ["O", 0.686, 0.1586, 0.8584], ["N", 0.6917, 0.1697, 0.7474], ["Si", 0.5004, 0.6771, 0.6557], ["O", 0.2761, 0.6653, 0.8305], ["O", 0.1396, 0.837, 0.643], ["Si", 0.1423, 0.4605, 0.6647], ["N", 0.0381, 0.4945, 0.8641], ["O", 0.1031, 0.4049, 0.9245], ["N", 0.0269, 0.367, 0.6922], ["N", 0.8752, 0.681, 0.963], ["Si", 0.1768, 0.899, 0.8914], ["O", 0.798, 0.147, 0.6443], ["O", 0.9595, 0.0639, 0.871], ["Si", 0.9412, 0.3255, 0.9394], ["Si", 0.6308, 0.2546, 0.7711], ["Si", 0.135, 0.1371, 0.8694], ["Si", 0.4997, 0.7328, 0.9306], ["Si", 0.3565, 0.768, 0.8024], ["O", 0.95, 0.0177, 0.7343], ["Si", 0.8508, 0.5238, 0.9474], ["O", 0.3087, 0.011, 0.918], ["O", 0.4847, 0.02, 0.9641], ["O", 0.3825, 0.56, 0.9247], ["Si", 0.7895, 0.5715, 0.7323], ["Si", 0.8003, 0.9293, 0.8776], ["O", 0.3537, 0.6632, 0.6405], ["La", 0.3849, 0.2973, 0.6853], ["O", 0.9302, 0.5818, 0.7157], ["O", 0.1627, 0.8427, 0.9654], ["N", 0.0398, 0.2202, 0.7771], ["O", 0.7626, 0.4281, 0.8653], ["Si", 0.1649, 0.4068, 0.7169], ["N", 0.6787, 0.777, 0.7927], ["O", 0.1773, 0.0074, 0.8654], ["N", 0.4479, 0.3112, 0.9133], ["Si", 0.6953, 0.5417, 0.66], ["O", 0.9054, 0.5598, 0.9131], ["O", 0.4981, 0.1661, 0.6928], ["Si", 0.5429, 0.7108, 0.7664]]}, "structure_after_r2scan": {"lattice_angstrom": [[9.228, 5.328, 0.0], [-9.228, 5.328, 0.0], [0.0, 0.0, 45.113]], "sites_fractional": [["Si", 0.0096, 0.5035, 0.6082], ["Si", 0.1666, 0.8352, 0.6066], ["Si", 0.0027, 0.9946, 0.6091], ["Si", 0.1699, 0.3346, 0.607], ["Si", 0.3383, 0.6686, 0.6046], ["Si", 0.3335, 0.1684, 0.6085], ["Si", 0.506, 0.5029, 0.6067], ["Si", 0.6677, 0.8367, 0.6067], ["Si", 0.4962, 0.0015, 0.6088], ["Si", 0.672, 0.3432, 0.6108], ["Si", 0.8373, 0.6704, 0.6058], ["Si", 0.8286, 0.1651, 0.6078], ["C", 0.1713, 0.67, 0.5935], ["C", 0.3333, 0.0016, 0.5939], ["C", 0.1665, 0.1665, 0.5943], ["C", 0.3365, 0.5, 0.5926], ["C", 0.5023, 0.8386, 0.5929], ["C", 0.5029, 0.3349, 0.5944], ["C", 0.6694, 0.6704, 0.5925], ["C", 0.8362, 0.0017, 0.5947], ["C", 0.6648, 0.1702, 0.5953], ["C", 0.8404, 0.5027, 0.5944], ["C", 0.0019, 0.833, 0.5914], ["C", 0.9993, 0.3318, 0.5945], ["Si", 0.167, 0.6675, 0.5515], ["Si", 0.3335, 0.0003, 0.5519], ["Si", 0.166, 0.166, 0.5521], ["Si", 0.3342, 0.4993, 0.5512], ["Si", 0.5005, 0.8348, 0.5514], ["Si", 0.5006, 0.3334, 0.5523], ["Si", 0.667, 0.6674, 0.5512], ["Si", 0.8343, 0.0001, 0.5521], ["Si", 0.6657, 0.1677, 0.5526], ["Si", 0.8347, 0.5, 0.5522], ["Si", 0.0001, 0.8335, 0.5508], ["Si", 0.9991, 0.3325, 0.5521], ["C", 0.1667, 0.5, 0.5378], ["C", 0.3333, 0.8333, 0.5378], ["C", 0.1667, 1.0, 0.5378], ["C", 0.3333, 0.3333, 0.5378], ["C", 0.5, 0.6667, 0.5378], ["C", 0.5, 0.1667, 0.5378], ["C", 0.6667, 0.5, 0.5378], ["C", 0.8333, 0.8333, 0.5378], ["C", 0.6667, 1.0, 0.5378], ["C", 0.8333, 0.3333, 0.5378], ["C", 0.0, 0.6667, 0.5378], ["C", 0.0, 0.1667, 0.5378], ["Si", 0.1667, 0.5, 0.4958], ["Si", 0.3333, 0.8333, 0.4958], ["Si", 0.1667, 1.0, 0.4958], ["Si", 0.3333, 0.3333, 0.4958], ["Si", 0.5, 0.6667, 0.4958], ["Si", 0.5, 0.1667, 0.4958], ["Si", 0.6667, 0.5, 0.4958], ["Si", 0.8333, 0.8333, 0.4958], ["Si", 0.6667, 1.0, 0.4958], ["Si", 0.8333, 0.3333, 0.4958], ["Si", 0.0, 0.6667, 0.4958], ["Si", 0.0, 0.1667, 0.4958], ["C", 0.1667, 0.6667, 0.4818], ["C", 0.3333, 0.0, 0.4818], ["C", 0.1667, 0.1667, 0.4818], ["C", 0.3333, 0.5, 0.4818], ["C", 0.5, 0.8333, 0.4818], ["C", 0.5, 0.3333, 0.4818], ["C", 0.6667, 0.6667, 0.4818], ["C", 0.8333, 0.0, 0.4818], ["C", 0.6667, 0.1667, 0.4818], ["C", 0.8333, 0.5, 0.4818], ["C", 0.0, 0.8333, 0.4818], ["C", 0.0, 0.3333, 0.4818], ["Si", 0.1667, 0.6667, 0.44], ["Si", 0.3333, 0.0, 0.44], ["Si", 0.1667, 0.1667, 0.44], ["Si", 0.3333, 0.5, 0.44], ["Si", 0.5, 0.8333, 0.44], ["Si", 0.5, 0.3333, 0.44], ["Si", 0.6667, 0.6667, 0.44], ["Si", 0.8333, 0.0, 0.44], ["Si", 0.6667, 0.1667, 0.44], ["Si", 0.8333, 0.5, 0.44], ["Si", 0.0, 0.8333, 0.44], ["Si", 0.0, 0.3333, 0.44], ["C", 1.0, 0.5, 0.4262], ["C", 0.1667, 0.8333, 0.4262], ["C", 0.0, 0.0, 0.4262], ["C", 0.1667, 0.3333, 0.4262], ["C", 0.3333, 0.6667, 0.4262], ["C", 0.3333, 0.1667, 0.4262], ["C", 0.5, 0.5, 0.4262], ["C", 0.6667, 0.8333, 0.4262], ["C", 0.5, 1.0, 0.4262], ["C", 0.6667, 0.3333, 0.4262], ["C", 0.8333, 0.6667, 0.4262], ["C", 0.8333, 0.1667, 0.4262], ["Si", 1.0, 0.5, 0.3842], ["Si", 0.1667, 0.8333, 0.3842], ["Si", 0.0, 0.0, 0.3842], ["Si", 0.1667, 0.3333, 0.3842], ["Si", 0.3333, 0.6667, 0.3842], ["Si", 0.3333, 0.1667, 0.3842], ["Si", 0.5, 0.5, 0.3842], ["Si", 0.6667, 0.8333, 0.3842], ["Si", 0.5, 1.0, 0.3842], ["Si", 0.6667, 0.3333, 0.3842], ["Si", 0.8333, 0.6667, 0.3842], ["Si", 0.8333, 0.1667, 0.3842], ["C", 0.1667, 0.6667, 0.3702], ["C", 0.3333, 0.0, 0.3702], ["C", 0.1667, 0.1667, 0.3702], ["C", 0.3333, 0.5, 0.3702], ["C", 0.5, 0.8333, 0.3702], ["C", 0.5, 0.3333, 0.3702], ["C", 0.6667, 0.6667, 0.3702], ["C", 0.8333, 0.0, 0.3702], ["C", 0.6667, 0.1667, 0.3702], ["C", 0.8333, 0.5, 0.3702], ["C", 0.0, 0.8333, 0.3702], ["C", 0.0, 0.3333, 0.3702], ["H", 0.1667, 0.6667, 0.3465], ["H", 0.3333, 0.0, 0.3465], ["H", 0.1667, 0.1667, 0.3465], ["H", 0.3333, 0.5, 0.3465], ["H", 0.5, 0.8333, 0.3465], ["H", 0.5, 0.3333, 0.3465], ["H", 0.6667, 0.6667, 0.3465], ["H", 0.8333, 0.0, 0.3465], ["H", 0.6667, 0.1667, 0.3465], ["H", 0.8333, 0.5, 0.3465], ["H", 0.0, 0.8333, 0.3465], ["H", 0.0, 0.3333, 0.3465], ["Si", 0.992, 0.4913, 0.0004], ["Si", 0.1659, 0.8323, 0.002], ["Si", 0.9969, 0.9935, 0.9998], ["Si", 0.1708, 0.3318, 0.0026], ["Si", 0.3213, 0.6574, 0.0018], ["Si", 0.3283, 0.1634, 0.9996], ["Si", 0.4978, 0.4942, 0.0013], ["Si", 0.6517, 0.8214, 0.9966], ["Si", 0.497, 0.0024, 0.9998], ["Si", 0.6671, 0.3397, 0.9976], ["Si", 0.8387, 0.6679, 0.0008], ["Si", 0.8387, 0.1669, 0.9977], ["C", 0.1591, 0.6623, 0.0146], ["C", 0.3324, 0.0004, 0.0144], ["C", 0.1626, 0.1613, 0.014], ["C", 0.3354, 0.4995, 0.0158], ["C", 0.4929, 0.8306, 0.0124], ["C", 0.4969, 0.3275, 0.0137], ["C", 0.6659, 0.6648, 0.0125], ["C", 0.8259, 0.9927, 0.0106], ["C", 0.6699, 0.1694, 0.0111], ["C", 0.8305, 0.4984, 0.0149], ["C", 0.0001, 0.8335, 0.0158], ["C", 0.0014, 0.3301, 0.0143], ["Si", 0.1646, 0.6656, 0.0562], ["Si", 0.3333, 0.0005, 0.056], ["Si", 0.1658, 0.1651, 0.0559], ["Si", 0.3341, 0.5001, 0.0567], ["Si", 0.499, 0.833, 0.0552], ["Si", 0.4998, 0.3318, 0.0556], ["Si", 0.6668, 0.6669, 0.0552], ["Si", 0.8313, 0.9981, 0.0545], ["Si", 0.6679, 0.1681, 0.0546], ["Si", 0.8326, 0.4996, 0.056], ["Si", 0.9999, 0.8333, 0.0565], ["Si", 0.9999, 0.3327, 0.0559], ["C", 0.1667, 0.5, 0.0696], ["C", 0.3333, 0.8333, 0.0696], ["C", 0.1667, 1.0, 0.0696], ["C", 0.3333, 0.3333, 0.0696], ["C", 0.5, 0.6667, 0.0696], ["C", 0.5, 0.1667, 0.0696], ["C", 0.6667, 0.5, 0.0696], ["C", 0.8333, 0.8333, 0.0696], ["C", 0.6667, 1.0, 0.0696], ["C", 0.8333, 0.3333, 0.0696], ["C", 0.0, 0.6667, 0.0696], ["C", 0.0, 0.1667, 0.0696], ["Si", 0.1667, 0.5, 0.1116], ["Si", 0.3333, 0.8333, 0.1116], ["Si", 0.1667, 1.0, 0.1116], ["Si", 0.3333, 0.3333, 0.1116], ["Si", 0.5, 0.6667, 0.1116], ["Si", 0.5, 0.1667, 0.1116], ["Si", 0.6667, 0.5, 0.1116], ["Si", 0.8333, 0.8333, 0.1116], ["Si", 0.6667, 1.0, 0.1116], ["Si", 0.8333, 0.3333, 0.1116], ["Si", 0.0, 0.6667, 0.1116], ["Si", 0.0, 0.1667, 0.1116], ["C", 0.1667, 0.6667, 0.1256], ["C", 0.3333, 0.0, 0.1256], ["C", 0.1667, 0.1667, 0.1256], ["C", 0.3333, 0.5, 0.1256], ["C", 0.5, 0.8333, 0.1256], ["C", 0.5, 0.3333, 0.1256], ["C", 0.6667, 0.6667, 0.1256], ["C", 0.8333, 0.0, 0.1256], ["C", 0.6667, 0.1667, 0.1256], ["C", 0.8333, 0.5, 0.1256], ["C", 0.0, 0.8333, 0.1256], ["C", 0.0, 0.3333, 0.1256], ["Si", 0.1667, 0.6667, 0.1674], ["Si", 0.3333, 0.0, 0.1674], ["Si", 0.1667, 0.1667, 0.1674], ["Si", 0.3333, 0.5, 0.1674], ["Si", 0.5, 0.8333, 0.1674], ["Si", 0.5, 0.3333, 0.1674], ["Si", 0.6667, 0.6667, 0.1674], ["Si", 0.8333, 0.0, 0.1674], ["Si", 0.6667, 0.1667, 0.1674], ["Si", 0.8333, 0.5, 0.1674], ["Si", 0.0, 0.8333, 0.1674], ["Si", 0.0, 0.3333, 0.1674], ["C", 1.0, 0.5, 0.1813], ["C", 0.1667, 0.8333, 0.1813], ["C", 0.0, 0.0, 0.1813], ["C", 0.1667, 0.3333, 0.1813], ["C", 0.3333, 0.6667, 0.1813], ["C", 0.3333, 0.1667, 0.1813], ["C", 0.5, 0.5, 0.1813], ["C", 0.6667, 0.8333, 0.1813], ["C", 0.5, 1.0, 0.1813], ["C", 0.6667, 0.3333, 0.1813], ["C", 0.8333, 0.6667, 0.1813], ["C", 0.8333, 0.1667, 0.1813], ["Si", 1.0, 0.5, 0.2232], ["Si", 0.1667, 0.8333, 0.2232], ["Si", 0.0, 0.0, 0.2232], ["Si", 0.1667, 0.3333, 0.2232], ["Si", 0.3333, 0.6667, 0.2232], ["Si", 0.3333, 0.1667, 0.2232], ["Si", 0.5, 0.5, 0.2232], ["Si", 0.6667, 0.8333, 0.2232], ["Si", 0.5, 1.0, 0.2232], ["Si", 0.6667, 0.3333, 0.2232], ["Si", 0.8333, 0.6667, 0.2232], ["Si", 0.8333, 0.1667, 0.2232], ["C", 0.1667, 0.6667, 0.2372], ["C", 0.3333, 0.0, 0.2372], ["C", 0.1667, 0.1667, 0.2372], ["C", 0.3333, 0.5, 0.2372], ["C", 0.5, 0.8333, 0.2372], ["C", 0.5, 0.3333, 0.2372], ["C", 0.6667, 0.6667, 0.2372], ["C", 0.8333, 0.0, 0.2372], ["C", 0.6667, 0.1667, 0.2372], ["C", 0.8333, 0.5, 0.2372], ["C", 0.0, 0.8333, 0.2372], ["C", 0.0, 0.3333, 0.2372], ["H", 0.1667, 0.6667, 0.2609], ["H", 0.3333, 0.0, 0.2609], ["H", 0.1667, 0.1667, 0.2609], ["H", 0.3333, 0.5, 0.2609], ["H", 0.5, 0.8333, 0.2609], ["H", 0.5, 0.3333, 0.2609], ["H", 0.6667, 0.6667, 0.2609], ["H", 0.8333, 0.0, 0.2609], ["H", 0.6667, 0.1667, 0.2609], ["H", 0.8333, 0.5, 0.2609], ["H", 0.0, 0.8333, 0.2609], ["H", 0.0, 0.3333, 0.2609], ["Si", 0.2423, 0.4803, 0.9456], ["Si", 0.8334, 0.4739, 0.7927], ["N", 0.1434, 0.4805, 0.7471], ["N", 0.4505, 0.6321, 0.6919], ["Si", 0.0208, 0.8363, 0.9503], ["Si", 0.6353, 0.006, 0.7317], ["O", 0.7512, 0.007, 0.9001], ["N", 0.2886, 0.5406, 0.6926], ["O", 0.5695, 0.0974, 0.9094], ["Si", 0.5897, 0.6331, 0.7127], ["N", 0.2074, 0.2686, 0.7216], ["Si", 0.5632, 0.4252, 0.9402], ["O", 0.2895, 0.2952, 0.8657], ["N", 0.8457, 0.2934, 0.9077], ["N", 0.2389, 0.7956, 0.8783], ["O", 0.7282, 0.7987, 0.7064], ["O", 0.0457, 0.8455, 0.9152], ["O", 0.2813, 0.6202, 0.9667], ["Si", 0.9993, 0.8533, 0.6525], ["O", 0.8629, 0.6337, 0.8035], ["La", 0.2816, 0.0423, 0.8043], ["O", 0.8201, 0.7811, 0.8822], ["O", 0.0036, 0.9701, 0.9637], ["O", 0.9806, 0.4546, 0.7929], ["O", 0.6934, 0.8698, 0.8499], ["N", 0.534, 0.5334, 0.6454], ["O", 0.164, 0.1384, 0.9091], ["O", 0.3403, 0.8748, 0.6986], ["O", 0.4688, 0.1651, 0.7747], ["Si", 0.4488, 0.9803, 0.93], ["O", 0.1819, 0.3535, 0.6434], ["O", 0.5677, 0.8526, 0.7473], ["O", 0.0484, 0.5091, 0.6441], ["N", 0.7061, 0.3143, 0.8079], ["Si", 0.4539, 0.3457, 0.8751], ["N", 0.9564, 0.4595, 0.9632], ["N", 0.6778, 0.3857, 0.9594], ["O", 0.5288, 0.8985, 0.8105], ["N", 0.6355, 0.0131, 0.6936], ["Si", 0.7185, 0.1359, 0.8932], ["O", 0.5617, 0.518, 0.869], ["O", 0.5924, 0.7429, 0.9013], ["Si", 0.9892, 0.084, 0.805], ["O", 0.2706, 0.8197, 0.785], ["N", 0.5483, 0.577, 0.7466], ["Si", 0.3022, 0.1632, 0.9272], ["O", 0.966, 0.9182, 0.7974], ["O", 0.0064, 0.8779, 0.6889], ["O", 0.6072, 0.7873, 0.9606], ["O", 0.4225, 0.8215, 0.9255], ["Si", 0.4708, 0.007, 0.6814], ["Si", 0.737, 0.9971, 0.6655], ["La", 0.1803, 0.7162, 0.7312], ["O", 0.8599, 0.7215, 0.7512], ["O", 0.4813, 0.9931, 0.6453], ["La", 0.7949, 0.3212, 0.6929], ["O", 0.1985, 0.3417, 0.967], ["O", 0.5013, 0.2523, 0.8526], ["O", 0.1873, 0.0677, 0.7628], ["O", 0.3928, 0.6538, 0.7826], ["Si", 0.1116, 0.147, 0.7474], ["N", 0.6869, 0.3826, 0.6483], ["O", 0.4884, 0.4767, 0.9653], ["Si", 0.1813, 0.648, 0.8597], ["O", 0.8274, 0.0576, 0.8107], ["N", 0.8442, 0.6896, 0.6445], ["Si", 0.9048, 0.4495, 0.8863], ["O", 0.1215, 0.1394, 0.8283], ["N", 0.6491, 0.8378, 0.6457], ["N", 0.7444, 0.4321, 0.7584], ["O", 0.8694, 0.1794, 0.9614], ["O", 0.8895, 0.0305, 0.6796], ["N", 0.6736, 0.5337, 0.6994], ["Si", 0.8385, 0.7583, 0.786], ["Si", 0.6638, 0.6462, 0.8917], ["O", 0.6733, 0.568, 0.9215], ["Si", 0.052, 0.3764, 0.7743], ["Si", 0.897, 0.925, 0.7044], ["Si", 0.6679, 0.2848, 0.8446], ["O", 0.3215, 0.1662, 0.9628], ["O", 0.3214, 0.1658, 0.6439], ["Si", 0.6819, 0.9008, 0.8159], ["O", 0.6907, 0.1547, 0.8582], ["N", 0.6981, 0.1625, 0.7474], ["Si", 0.5019, 0.6738, 0.6561], ["O", 0.2831, 0.6685, 0.8316], ["O", 0.1401, 0.8367, 0.6428], ["Si", 0.1446, 0.4569, 0.6648], ["N", 0.0434, 0.4908, 0.8645], ["O", 0.1032, 0.4041, 0.9246], ["N", 0.03, 0.3638, 0.6925], ["N", 0.8789, 0.679, 0.9633], ["Si", 0.1797, 0.8947, 0.8921], ["O", 0.7975, 0.1435, 0.6444], ["O", 0.9671, 0.0635, 0.8709], ["Si", 0.9415, 0.3228, 0.9396], ["Si", 0.6388, 0.2495, 0.7708], ["Si", 0.142, 0.1332, 0.8689], ["Si", 0.5029, 0.7295, 0.9307], ["Si", 0.3645, 0.7627, 0.8027], ["O", 0.9525, 0.0134, 0.7347], ["Si", 0.8515, 0.5218, 0.9472], ["O", 0.3123, 0.0081, 0.9186], ["O", 0.4883, 0.0207, 0.9641], ["O", 0.384, 0.557, 0.9252], ["Si", 0.7934, 0.5661, 0.732], ["Si", 0.8083, 0.9287, 0.8771], ["O", 0.355, 0.6597, 0.6409], ["La", 0.3865, 0.2943, 0.6849], ["O", 0.9345, 0.5784, 0.7151], ["O", 0.1645, 0.8433, 0.9657], ["N", 0.0493, 0.2167, 0.7772], ["O", 0.768, 0.4251, 0.8651], ["Si", 0.168, 0.4013, 0.7168], ["N", 0.686, 0.7726, 0.7925], ["O", 0.1826, 0.0017, 0.8656], ["N", 0.4531, 0.3086, 0.9133], ["Si", 0.6969, 0.5387, 0.6599], ["O", 0.9073, 0.5557, 0.9131], ["O", 0.5, 0.1624, 0.6928], ["Si", 0.5471, 0.7033, 0.7668]]}, "definitions": "The barrier for holes is the channel's valence edge less the insulator's, and that for electrons is the insulator's conduction edge less the channel's. By our own rule, the glass's valence edge passes over one filled level for every 20 anions, which in oxides usually puts it 0.2 to 0.7 eV under the highest, and with nitrogen can put it further. Its conduction edge passes over up to as many empty levels that are spread over fewer than ten atoms.", "run_times": ["r²SCAN and HSE06 on the channel's crystal (8 atoms): 8 s on 16 vCPUs (Intel Xeon).", "melt, quench and vibrations of the glass with PET-MAD, 6 runs (116 atoms): 2,713 to 3,152 s each on 4 vCPUs (AMD EPYC).", "r²SCAN relaxation of the glass in the DFT code, 6 runs (116 atoms): 167 to 418 s each on 16 vCPUs (AMD EPYC, Intel Xeon).", "levels of the glass in the DFT code, once with HSE06 and twice with dielectric-dependent PBE0, 6 runs (116 atoms): 195 to 285 s each on 16 vCPUs (AMD EPYC).", "melt and quench of the insulator on the channel with PET-MAD, 10 runs (289 atoms): 888 to 1,805 s each on 16 vCPUs (AMD EPYC, Intel Xeon).", "r²SCAN relaxation of the stack in the DFT code, 10 runs (385 atoms): 167 to 795 s each on 16 vCPUs (AMD EPYC, Intel Xeon)."]}